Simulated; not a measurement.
{"formula": "BiSb3Te6", "space_group": "R-3m", "property": "effective masses", "method": {"name": "r²SCAN+rVV10 without spin–orbit coupling or phonons, as the bare bands' conductivity masses, averaged over each edge's carriers at 300 K", "program": "The DFT code and BoltzTraP2 26.3.1", "known_error": "In our tests on two lead chalcogenides, of whose gaps spin–orbit coupling takes much, masses without it were about four times the measured ones or more."}, "notes": ["A carrier's mass is the harmonic mean over directions.", "The distance to the next band is the least at one k-point, among the states within 0.1 eV of the edge.", "Coordinates of k are in the reciprocal axes of the conventional cell.", "The remaining notes are on the crystal's structure and ground state.", "The ground state's band edges weren't searched for again with spin–orbit coupling, so its gap with that may be too wide. The ground state's two gaps alone don't show whether spin–orbit coupling has inverted the bands.", "Without spin–orbit coupling, the gap in r²SCAN+rVV10 of a compound of Pb, Bi or Po can be far wider than the real one, as it is in PbTe and Bi₂Te₃.", "With spin–orbit coupling a gap in r²SCAN+rVV10 is usually too narrow, unless the bands are inverted, so it needn't be nearer the real one than the gap without."], "caution": "Some of these results are doubtful; see the notes after them.", "structure": {"cell": {"a": 8.628, "c": 31.106}, "sites": [["Bi", "6c", 0, 0, 0.3984], ["Sb", "18h", 0.1659, 0.8341, 0.9363], ["Te", "3a", 0, 0, 0], ["Te", "6c", 0, 0, 0.2162], ["Te", "9e", 0.5, 0, 0], ["Te", "18h", 0.1621, 0.8379, 0.1192]], "relaxed_in": "r²SCAN+rVV10", "starting_structure": "an ordered model of a disordered alloy, made by putting other elements into a structure from the Materials Project or the Crystallography Open Database and relaxing it with the learned potential PET-OMat"}, "values": {"electron_mass_mₑ": 0.17, "electron_masses_by_direction_mₑ": {"in the ab plane": 0.13, "along c": 0.4}, "electron_density_of_states_mass_mₑ": 0.3, "effective_density_of_conduction_states_at_300_K_per_cm3": 4.1e+18, "conduction_bottom_at": "Γ", "distance_to_the_next_conduction_band_eV": 0.11, "hole_mass_mₑ": 0.14, "hole_masses_by_direction_mₑ": {"in the ab plane": 0.11, "along c": 0.3}, "hole_density_of_states_mass_mₑ": 0.14, "effective_density_of_valence_states_at_300_K_per_cm3": 1.3e+18, "valence_top_at": "Γ", "distance_to_the_next_valence_band_eV": 0.96}, "ground_state": {"method": "r²SCAN+rVV10", "program": "dft", "energy_above_hull_meV_per_atom": 0, "magnetic_order": "none"}, "notes_on_the_results": {"notes": ["Spin–orbit coupling, which is left out, takes much of HSE06's gap, so the real masses may be far from these, and even several times lighter.", "Spin–orbit coupling may invert these bands, which would make these masses false.", "With spin–orbit coupling the conduction bottom is at a point near k = (0, 0, 0.56), so the electrons' masses may differ from these.", "With spin–orbit coupling the valence top is at a point near k = (0.19, 0, 1.16), so the holes' masses may differ from these."]}, "run_times": {"this_property": ["r²SCAN+rVV10 single point with band energies, 6 runs (20 atoms, 49 k-points): from 12 s (bands at 16 k-points) to 65 s (bands at 320 k-points) on 16 vCPUs (AMD EPYC), summing to 4.7 min.", "BoltzTraP2, band interpolation and Boltzmann transport (20 atoms, 7 bands, 611 irreducible k-points): 13 s on 4 vCPUs (AMD EPYC).", "Together these used 77 vCPU-minutes."]}}